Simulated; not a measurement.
{"formula": "Ni5SbP", "space_group": "P4/mmm", "property": "relaxed structure and formation energy", "method": {"name": "r²SCAN", "program": "dft", "known_error": "On compounds other than oxides and halides in our tests, it missed measured formation enthalpies by 0.06 eV per atom and volumes by 1.6% on average. Its competing phases and elements may have used one too. Put on one zero, their energies agreed within 0.13 meV per atom in nine of ten, but about one magnetic run in fifty ended in another state."}, "notes": ["A learned potential took the relaxation's first steps, and DFT finished it. No distortion of lower symmetry was looked for, except any that an order of spins or orbitals brings, so the crystal may be unstable against one.", "The values with spin–orbit coupling rest on a further run, with no atom moved and the spins started along c. All the others leave it out.", "The hull is built from a list of measured and predicted phases of these elements, in the same method. Most of those were relaxed by a learned potential and then loosely by DFT, which in a few left the potential's cell as it was.", "In our tests the cohesive energies of 22 transition metals missed by 0.4 eV per atom on average, and a compound carries its elements' errors in proportion.", "The states at the Fermi level are averaged over about 0.1 eV.", "A label such as Ni1 counts that element's sites, in the structure's order.", "Our list of phases has no other structure of this formula, so none was compared."], "caution": "Some of these results are doubtful; see the notes after them.", "values": {"formation_energy_eV_per_atom": -0.318, "energy_above_hull_meV_per_atom": 5, "cohesive_energy_eV_per_atom": 4.49, "band_gap_eV": 0.0, "states_at_fermi_level_per_eV_per_atom": 0.73, "unenhanced_sommerfeld_coefficient_mJ_per_K2_per_mol_of_atoms": 1.72, "density_g_per_cm3": 8.7, "volume_Å3_per_atom": 12.16, "magnetic_order": "ferromagnetic", "kind_of_order_is_decided_in_this_method": false, "net_moment_μB_per_formula_unit": 0.35, "formation_energy_with_spin_orbit_eV_per_atom": -0.316, "band_gap_with_spin_orbit_eV": 0.0, "dimensions_of_bonding": 3, "is_polar": false, "nearest_neighbours_Å": {"Ni–P": 2.24, "Ni–Sb": 2.6}, "neighbours": {"Ni1": "4 Sb at 2.60 Å and 8 Ni at 2.62 Å [cuboctahedron]", "Ni2": "2 P at 2.24 Å (111° apart), 7 Ni (1 at 2.55, 4 at 2.60 and 2 at 2.62 Å) and 2 Sb at 2.62 Å", "Sb": "12 Ni (4 at 2.60 and 8 at 2.62 Å) [cuboctahedron]", "P": "8 Ni at 2.24 Å [PNi₈ cube]"}, "shortest_distances_of_other_pairs_Å": {"Sb–Sb": 3.68}, "lowest_mixture_of_other_formulas": [{"formula": "Ni3P", "space_group": "I-4", "share_of_atoms": 0.571, "formation_energy_eV_per_atom": -0.438, "structure_is_from": "the Materials Project"}, {"formula": "NiSb", "space_group": "P6_3/mmc", "share_of_atoms": 0.286, "formation_energy_eV_per_atom": -0.255, "structure_is_from": "the Materials Project"}, {"formula": "Ni", "share_of_atoms": 0.143}], "energy_above_that_mixture_meV_per_atom": 5}, "structure": {"cell": {"a": 3.68, "c": 6.286}, "sites": [["Ni", "1a", 0, 0, 0], ["Ni", "4i", 0, 0.5, 0.2975], ["Sb", "1c", 0.5, 0.5, 0], ["P", "1b", 0, 0, 0.5]], "relaxed_in": "r²SCAN", "before_relaxation": {"source": "a guess, made by putting other elements into another crystal's structure, and relaxing or resizing it with learned potentials", "space_group": "P4/mmm", "cell": {"a": 3.671, "c": 6.293}, "sites": [["Ni", "1a", 0, 0, 0], ["Ni", "4i", 0, 0.5, 0.2993], ["Sb", "1c", 0.5, 0.5, 0], ["P", "1b", 0, 0, 0.5]]}}, "notes_on_the_results": {"notes": ["The formation energy is relative to ferromagnetic fcc Ni, rhombohedral Sb and black P (measured enthalpies usually start from red P or else from white P, which lies higher).", "The relaxed crystal is itself among the listed phases, one built by analogy with a form of Ni₅SbAs.", "The magnetic order is undecided, since the lowest states are too close to rank with confidence. DFT often gives a metal weak moments that the real one lacks, so this one's may not be real.", "Its states at the Fermi level have no value with spin–orbit coupling, since the ground state and the further runs with it and without it don't all have the same net moment, which may or may not be the coupling's doing."]}, "run_times": {"relaxation_and_ground_state": ["The learned potential PET-OMat, first guess at the structure, which DFT may not use (7 atoms): 7 s on 4 vCPUs (Intel Xeon).", "r²SCAN single point, 11 runs: from 7 s (7 atoms, 384 k-points, light settings) to 20 s (7 atoms, 980 k-points, spin-polarised) on 4 vCPUs (AMD EPYC), summing to 2.5 min.", "r²SCAN relaxation (7 atoms, 392 k-points, 7 steps): 17 s on 4 vCPUs (AMD EPYC).", "r²SCAN relaxation, 2 runs (7 atoms, 980 k-points): 9 s (6 steps) and 16 s (spin-polarised, 5 steps) on 16 vCPUs (AMD EPYC).", "r²SCAN single point with band energies (7 atoms, 980 k-points, bands at 233 k-points, spin-polarised): 17 s on 16 vCPUs (AMD EPYC).", "r²SCAN single point with density of states, 2 runs (7 atoms, 216 k-points, 1,728-point k-mesh for the density of states, spin-polarised): 19 to 23 s each on 4 vCPUs (AMD EPYC).", "r²SCAN+SOC single point with density of states (7 atoms, 216 k-points, 1,728-point k-mesh for the density of states): 93 s on 16 vCPUs (AMD EPYC).", "Together these used 51 vCPU-minutes."]}}